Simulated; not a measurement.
{"formula": "Ti6Al2C", "space_group": "Fm-3m", "property": "phonon-limited electrical resistivity", "method": {"name": "An attempt at harmonic phonons and their coupling to each spin's electrons by linear response in PBEsol, without spin–orbit coupling, and then at the Boltzmann equation with the spins held as they came out, whose result our own script scales to the converged plasma energies", "program": "dft"}, "notes": ["Magnons and disorder of the spins are left out. They add to the resistivity and mix the two spins' currents, the more so the nearer the ordering temperature is, which isn't calculated here.", "These numbers are for spins that are held in order, which can itself make directions differ. If the real crystal orders only below 300 K, or not at all, then at 300 K its current isn't polarised, and any disordered moments may scatter more than the phonons do.", "It's in PBEsol since we don't run r²SCAN's linear response on magnets."], "caution": "Some of these results are doubtful; see the notes after them.", "values": {"resistivity_300K_microohm_cm": null}, "structure": {"cell": {"a": 8.228}, "sites": [["Ti", "24e", 0.2549, 0, 0], ["Al", "8c", 0.25, 0.25, 0.25], ["C", "4a", 0, 0, 0]], "relaxed_in": "r²SCAN", "starting_structure": "a calculated one from the Alexandria database"}, "ground_state": {"method": "r²SCAN", "program": "dft", "energy_above_hull_meV_per_atom": 48, "magnetic_order": "ferromagnetic"}, "notes_on_the_results": {"notes": ["No value is given. Its moments change by 100% with the smearing and k-points of the linear response, so they are too fragile for it.", "Its electrons' mean free path would be only a few atomic spacings, where the Boltzmann equation fails. The run's numbers follow all the same. They may be far off.", "The DFT code relaxed the crystal again in PBEsol, starting from the ground state's magnetic order, where its volume is 2.4% smaller. The moments within its atoms' spheres are 24% below the ground state's, and its net moment is 1.86 μB per formula unit, against the ground state's 2.36. Linear response gave its harmonic phonons and their coupling to each spin's electrons, on a mesh that stands for a supercell 12 Å wide.", "With the spins held as they came out, the Boltzmann equation gives a perfect crystal 911 μΩ cm from phonons at 300 K. The mean free path, weighted by the current, comes out at 0.314 nm, far over the 0.0902 that λ_tr and the carriers' speeds give, so it isn't among the values. A few carriers with next to nowhere to scatter to probably swamp its mean, and may make the resistivity too low. The main carriers' path is so short that a real crystal's resistivity would begin to saturate.", "Carriers, in PBEsol: those of each spin have a plasma energy of 1.57 eV and 1.72 states per eV per atom, with λ = 4.37 and λ_tr = 4.26. λ_tr counts each collision by how much it turns the current.", "The two spins conduct alike along every direction, so the current isn't polarised.", "By Drude's formula, the resistivity is scaled from the plasma energies on the Fermi surface's mesh to the converged ones. On half as many points along each axis of that mesh, it differs by 3%. For a spin that carries much of the current, the density of states on the mesh for the Fermi surface is 8% below the converged one, so λ is probably about as much too low. The phonons' own mesh wasn't refined.", "The remaining notes are on the crystal's structure and ground state.", "DFT often gives a metal weak moments that the real one lacks, so this one's may not be real."], "on_the_method": {"known_error": "It leaves out magnons and disorder of the spins, and in our tests it gave 0.24 to 0.79 times the measured resistivities of seven magnets that are ordered at 300 K, and Fe's current a polarisation of 21%, against 77% measured in a film (arXiv:2412.20531). Those runs had passed the checks that this one failed."}}, "run_times": {"this_property": ["PBEsol single point, 2 runs (9 atoms, spin-polarised): 3 s (4×4×4 k-mesh) and 12 s (9×9×9 k-mesh) on 4 vCPUs.", "PBEsol relaxation (9 atoms, 7×7×7 k-mesh, spin-polarised, 5 steps): 12 s on 4 vCPUs (Intel Xeon 6975P-C).", "PBEsol DFPT electron–phonon coupling with its ground state and Boltzmann resistivity (9 atoms, 6×6×6 k-mesh, 2×2×2 q-mesh, 18×18×18 fine k- and q-mesh, spin-polarised): 15 min on 16 vCPUs (Intel Xeon).", "Together these used 4.1 vCPU-hours."]}}